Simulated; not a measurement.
{"formula": "CsPrMo2O8", "space_group": "Pccm", "property": "elastic stiffness", "method": {"name": "r²SCAN, from the stresses under strains of about 1% with the atoms relaxed, at 0 K", "program": "our DFT code", "known_error": "In our tests of r²SCAN on semiconductors and insulators without moments, the bulk modulus was typically 6% from the measured one (167 crystals), and the shear modulus 4%, mostly too high (57)."}, "notes": ["The constants are the independent ones, in Voigt's notation, with x along a and y in the plane of a and b.", "With 4f held in the core, any softening from those electrons' order or their response to a strain is left out. In our tests on 19 such crystals of trivalent lanthanides, eight of them elements, the bulk modulus was typically 4% from the measured one.", "The remaining notes are on the crystal's structure and ground state.", "Pr is calculated as trivalent, with its 4f electrons held in the core, so their moment and levels are left out. Its PAW file is pslibrary's, regenerated with an added f projector that was set by agreement with VASP.", "Pr's filled 4f level can really lie above the anions' bands, and narrow the gap greatly.", "The gap in r²SCAN is usually too narrow, unless a real 4f level lies inside it."], "caution": "Some of these results are doubtful; see the notes after them.", "structure": {"cell": {"a": 5.139, "b": 9.659, "c": 8.322}, "sites": [["Cs", "2e", 0, 0, 0.25], ["Pr", "2g", 0, 0.5, 0.25], ["Mo", "4q", 0.4814, 0.2991, 0], ["O", "4q", 0.2581, 0.5711, 0], ["O", "4q", 0.376, 0.862, 0], ["O", "8r", 0.27, 0.3075, 0.1687]], "relaxed_in": "r²SCAN", "starting_structure": "a measured one from the Crystallography Open Database"}, "values": {"bulk_modulus_GPa": null, "shear_modulus_GPa": null, "young_modulus_GPa": null, "poisson_ratio": null, "elastically_stable": false, "elastic_constants_GPa": {"C11": 88.1, "C12": 30.4, "C13": 30.9, "C22": 48.0, "C23": 18.8, "C33": 60.7, "C44": -1.1, "C55": 30.4, "C66": 12.6}, "density_g_per_cm3": 4.77}, "ground_state": {"method": "r²SCAN", "program": "our DFT code", "energy_above_hull_meV_per_atom": 0, "magnetic_order_without_4f_moments": "none"}, "notes_on_the_results": {"notes": ["The crystal is mechanically unstable, and has no moduli: the strain ε₄ lowers its energy. That strain's stiffness is so near zero that a small error could reverse this."]}, "run_times": {"this_property": ["Our DFT code, r²SCAN relaxation in a fixed cell for the elastic constants, 7 runs (24 atoms, 54 k-points): from 13 s (4 steps) to 28 s (6 steps) on 16 vCPUs (AMD EPYC), summing to 2.6 min."]}}